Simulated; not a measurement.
{"formula": "HfMnCo2Ir2Ga2", "space_group": "P-4m2", "property": "relaxed structure and formation energy", "method": {"name": "r²SCAN", "program": "dft", "known_error": "On magnetic metals in our tests, it missed measured formation enthalpies by 0.08 eV per atom and volumes by 2% on average. Its competing phases and elements may have used any of our builds. Put on one zero, their energies agreed within 0.13 meV per atom in nine of ten, but about one magnetic run in fifty ended in another state."}, "notes": ["A learned potential took the relaxation's first steps, and DFT finished it. No distortion of lower symmetry was looked for, except any that an order of spins or orbitals brings, so the crystal may be unstable against one.", "The values with spin–orbit coupling rest on a further run, with no atom moved and the spins started along c. All the others leave it out.", "The hull is built from a list of measured and predicted phases of these elements, in the same method. Most of those were relaxed by a learned potential and then loosely by DFT, which in a few left the potential's cell as it was.", "In our tests the cohesive energies of 22 transition metals missed by 0.4 eV per atom on average, and a compound carries its elements' errors in proportion.", "The states at the Fermi level are averaged over about 0.1 eV.", "A label such as Ga1 counts that element's sites, in the structure's order.", "Our list of phases has no other structure of this formula, so none was compared.", "r²SCAN puts the magnetic metals Cr, Fe and Co too low in energy beside many of their compounds, so one that has been made can seem unstable, most of all where that element is among its competing phases. In our tests, the formation energies of CoSb, Co₂P, Zr₂Co, HfCo₂, FeGe, FeSi and Cr₃Si lay about 0.1 to 0.2 eV per atom above measured ones, but those of Pt's alloys with Cr or Fe (CrPt₃, FePt, FePt₃ and Fe₃Pt) lay about as far below.", "r²SCAN can give a metal moments that are too large, or that the real one lacks, and can choose the wrong order."], "values": {"formation_energy_eV_per_atom": -0.563, "energy_above_hull_meV_per_atom": 0, "cohesive_energy_eV_per_atom": 5.43, "band_gap_eV": 0.0, "states_at_fermi_level_per_eV_per_atom": 0.22, "unenhanced_sommerfeld_coefficient_mJ_per_K2_per_mol_of_atoms": 0.51, "density_g_per_cm3": 13.14, "volume_Å3_per_atom": 13.82, "magnetic_order": "ferromagnetic", "kind_of_order_is_decided_in_this_method": true, "net_moment_μB_per_formula_unit": 5.18, "formation_energy_with_spin_orbit_eV_per_atom": -0.558, "band_gap_with_spin_orbit_eV": 0.0, "states_at_fermi_level_with_spin_orbit_per_eV_per_atom": 0.23, "dimensions_of_bonding": 3, "is_polar": false, "nearest_neighbours_Å": {"Co–Ga": 2.56, "Mn–Co": 2.56, "Ir–Ga": 2.58, "Mn–Ir": 2.58, "Hf–Ir": 2.66}, "neighbours": {"Hf": "4 Ir at 2.66 Å, 4 Co at 2.68 Å and 6 Ga (4 at 2.99 and 2 at 3.09 Å)", "Mn": "4 Co at 2.56 Å, 4 Ir at 2.58 Å and 6 Ga (4 at 2.99 and 2 at 3.09 Å)", "Co": "2 Mn at 2.56 Å, 4 Ga (2 at 2.56 and 2 at 2.68 Å), 2 Hf at 2.68 Å and 5 Ir (1 at 2.92 and 4 at 2.99 Å)", "Ir": "2 Mn at 2.58 Å, 4 Ga (2 at 2.58 and 2 at 2.66 Å), 2 Hf at 2.66 Å and 5 Co (1 at 2.92 and 4 at 2.99 Å)", "Ga1": "4 Ir at 2.66 Å, 4 Co at 2.68 Å, 4 Hf at 2.99 Å and 2 Mn at 3.09 Å", "Ga2": "4 Co at 2.56 Å, 4 Ir at 2.58 Å, 4 Mn at 2.99 Å and 2 Hf at 3.09 Å"}, "lowest_mixture_of_other_formulas": [{"formula": "Mn4Co11Ga5", "space_group": "R-3m", "share_of_atoms": 0.312, "formation_energy_eV_per_atom": -0.213, "structure_is_by_analogy": true}, {"formula": "Ir2HfGa", "space_group": "I4/mmm", "share_of_atoms": 0.312, "formation_energy_eV_per_atom": -0.88, "structure_is_from": "OQMD"}, {"formula": "MnCoIrGa", "space_group": "F-43m", "share_of_atoms": 0.188, "formation_energy_eV_per_atom": -0.406, "structure_is_from": "OQMD"}, {"formula": "HfIrGa", "space_group": "P-62m", "share_of_atoms": 0.141, "formation_energy_eV_per_atom": -0.924, "structure_is_by_analogy": true}, {"formula": "MnCo2", "space_group": "Cmmm", "share_of_atoms": 0.047, "formation_energy_eV_per_atom": -0.151, "structure_is_from": "our own calculations"}], "energy_above_that_mixture_meV_per_atom": -8}, "structure": {"cell": {"a": 4.231, "c": 6.177}, "sites": [["Hf", "1a", 0, 0, 0], ["Mn", "1c", 0.5, 0.5, 0.5], ["Co", "2g", 0, 0.5, 0.266], ["Ir", "2g", 0, 0.5, 0.7393], ["Ga", "1b", 0.5, 0.5, 0], ["Ga", "1d", 0, 0, 0.5]], "relaxed_in": "r²SCAN", "before_relaxation": {"source": "a calculated one from the Open Quantum Materials Database", "space_group": "P-4m2", "cell": {"a": 4.248, "c": 6.188}, "sites": [["Hf", "1a", 0, 0, 0], ["Mn", "1c", 0.5, 0.5, 0.5], ["Co", "2g", 0, 0.5, 0.266], ["Ir", "2g", 0, 0.5, 0.7387], ["Ga", "1b", 0.5, 0.5, 0], ["Ga", "1d", 0, 0, 0.5]]}}, "notes_on_the_results": {"notes": ["The formation energy is relative to hcp Hf, antiferromagnetic δ-Mn (lower in r²SCAN than its usual form), ferromagnetic fcc Co (lower in r²SCAN than its usual form), fcc Ir and α-Ga.", "Its electrons could fill whole bands, but these overlap the next by at least 1.24 eV."]}, "run_times": {"relaxation_and_ground_state": ["The learned potential PET-OMat, first guess at the structure, which DFT may not use (8 atoms): 9 s on 4 vCPUs (Intel Xeon).", "r²SCAN single point, 8 runs (spin-polarised): from 8 s (8 atoms, 96 k-points) to 45 s (8 atoms, 810 k-points) on 4 vCPUs (AMD EPYC), summing to 2.9 min.", "r²SCAN single point, 6 runs (16 atoms, spin-polarised): from 20 s (147 k-points, light settings) to 24 s (150 k-points, light settings) on 16 vCPUs (AMD EPYC), summing to 2.2 min.", "r²SCAN relaxation, 3 runs (spin-polarised): from 18 s (8 atoms, 360 k-points, 5 steps) to 77 s (16 atoms, 200 k-points, 6 steps) on 16 vCPUs (AMD EPYC), summing to 2.3 min.", "r²SCAN single point with band energies (8 atoms, 810 k-points, bands at 193 k-points, spin-polarised): 29 s on 16 vCPUs (AMD EPYC).", "r²SCAN single point with density of states (8 atoms, 245 k-points, 1,960-point k-mesh for the density of states, spin-polarised): 14 s on 16 vCPUs (AMD EPYC).", "r²SCAN+SOC single point with density of states (8 atoms, 245 k-points, 1,960-point k-mesh for the density of states): 29 s on 16 vCPUs (AMD EPYC).", "Together these used 1.7 vCPU-hours."]}}